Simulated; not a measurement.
{"formula": "ScZnIn2", "space_group": "P4/mmm", "property": "core-level binding energy in X-ray photoemission", "of": {"line": "Zn 2p3/2"}, "method": {"name": "HSE06 without the valence electrons' spin–orbit coupling, with a core electron lifted to the Fermi level on one atom in a supercell of 32 atoms, and the valence electrons relaxed (ΔSCF)", "program": "our DFT code", "known_error": "In our tests without moments, this calculation in HSE06 put 15 measured lines of elements past Ti too low by 0.4 to 2.8 eV, so only differences between one element's crystals should be set against measurements."}, "notes": ["The energies are the calculation's own, with no measured line to set their scale. In the supercell, our DFT code's search for a lower state of the electrons was off. Satellites, vibrations and surfaces are left out."], "structure": {"cell": {"a": 4.347, "c": 4.287}, "sites": [["Sc", "1a", 0, 0, 0], ["Zn", "1c", 0.5, 0.5, 0], ["In", "2e", 0, 0.5, 0.5]], "relaxed_in": "r²SCAN", "starting_structure": "a calculated one from the Alexandria database"}, "values": {"binding_energy_from_the_fermi_level_eV": 1018.87, "counted_from": "the Fermi level"}, "ground_state": {"method": "r²SCAN", "program": "our DFT code", "energy_above_hull_meV_per_atom": 0, "magnetic_order": "none"}, "repeats": [{"of": "a core-hole calculation", "report": ["By VASP in HSE06, with a hole in the same supercell, the binding energies of Zn 2p3/2 are Zn 1018.88 eV. VASP gives no absolute energies, so one constant is added to its own, which makes the codes agree for a small cell of ZnS. That constant, and any corrections for the k-points and the hole's images, aren't checked."], "run_times": {"this_calculation": ["Our DFT code, HSE06 ΔSCF core-level binding energy from a ground state and a spin-polarised core-hole run (8 atoms, 3×3×3 k-mesh): 19 s on 16 vCPUs (AMD EPYC)."]}}], "notes_on_the_results": {"notes": ["The same calculation in plain r²SCAN gives 1024.17 eV. Part of that difference is the core's own, and alike in all of the element's crystals."]}, "run_times": {"this_property": ["Our DFT code, HSE06 single point (4 atoms, 288 k-points): 12 s on 16 vCPUs (AMD EPYC).", "Our DFT code, HSE06 ΔSCF core-level binding energy from a ground state and a spin-polarised core-hole run (32 atoms, 36 k-points): 13 min on 32 vCPUs (AMD EPYC).", "Our DFT code, r²SCAN single point (4 atoms, 288 k-points): 6 s on 4 vCPUs (AMD EPYC).", "Our DFT code, r²SCAN ΔSCF core-level binding energy from a ground state and a spin-polarised core-hole run (32 atoms, 36 k-points): 58 s on 16 vCPUs (AMD EPYC).", "Together these used 7.1 vCPU-hours."]}}